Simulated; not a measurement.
{"formula": "Sc3ZrC2S2", "space_group": "P3m1", "property": "orbital make-up of the electronic states", "method": {"name": "r²SCAN, with Löwdin's projections of the states", "program": "our DFT code", "known_error": "In our tests on 61 crystals, our DFT code and VASP agreed within 0.05 eV on a centre and 1 point on a share nine times in ten, but another choice of orbitals often changes a share by 10 to 60% of itself, and typically moves a centre by 0.1 eV, or by 0.3 for an early metal's d and 0.7 for a metal's p."}, "notes": ["Our DFT code projects the states on free atoms' orbitals, made orthogonal by Löwdin's method, and our own script averages over energy, so counts and shares are approximate.", "A shell's centre is the mean energy of the middle 80% of its filled states, over all its element's atoms, and its marks are the means around their 10% and 90% points. Its count includes its share of the bonds, so a formally empty shell has one too.", "Energies are from the Fermi level, and states are counted down to −17 eV. A shell may have gaps between its marks, so its centre is a mean and needn't be a level. Weight in a distant band can pull a mark far out, and the centre too.", "Densities of states are of both spins, and are converged to about 5%, except beside narrow peaks and in dips. Those at the Fermi level are averaged over about 0.1 eV, so beside a steep edge they take in its tail.", "The rest of the states lies in shells that aren't named, such as most elements' outer s, or in no orbital, as between the atoms. Most metals' empty p shells aren't projected on, so their neighbours' counts and shares take in part of that weight.", "The d shell of Sc is wide enough to take in part of the neighbours' states, so its weight in the filled states and at the Fermi level can be too high."], "structure": {"cell": {"a": 3.441, "c": 11.989}, "sites": [["Sc", "1a", 0, 0, 0], ["Sc", "1a", 0, 0, 0.2911], ["Sc", "1b", "1/3", "2/3", 0.493], ["Zr", "1b", "1/3", "2/3", 0.7932], ["C", "1c", "2/3", "1/3", 0.3944], ["C", "1c", "2/3", "1/3", 0.893], ["S", "1a", 0, 0, 0.6448], ["S", "1b", "1/3", "2/3", 0.1442]], "relaxed_in": "r²SCAN", "starting_structure": "a calculated one from the Open Quantum Materials Database"}, "values": {"filled_shells": {"Sc 3d": {"electrons_per_atom": 1.7, "centre_eV": null, "lower_mark_eV": null, "upper_mark_eV": -1.0}, "Zr 4d": {"electrons_per_atom": 2.8, "centre_eV": null, "lower_mark_eV": null, "upper_mark_eV": -1.0}, "C 2p": {"electrons_per_atom": 3.5, "centre_eV": -2.52, "lower_mark_eV": -3.9, "upper_mark_eV": -1.7}, "S 3p": {"electrons_per_atom": 4.8, "centre_eV": -4.53, "lower_mark_eV": -6.0, "upper_mark_eV": -2.7}}, "states_at_the_fermi_level_per_eV_per_atom": 0.27, "mean_states_per_eV_per_atom_in_ranges_from_the_fermi_level": {"−1.5 to 0 eV": 0.12, "−0.3 to 0 eV": 0.2, "0 to 0.3 eV": 0.34, "0 to 1.5 eV": 0.32}, "shares_at_the_fermi_level_percent": {"Sc 3d": 60, "Zr 4d": 26, "C 2p": 5, "S 3p": 4, "the rest": 4}, "states_at_the_fermi_level_per_eV_per_atom_of_its_element": {"Sc 3d": 0.43, "Zr 4d": 0.57, "C 2p": 0.059, "S 3p": 0.046}}, "ground_state": {"method": "r²SCAN", "program": "our DFT code", "energy_above_hull_meV_per_atom": 37, "magnetic_order": "none"}, "notes_on_the_results": {"notes": ["Part of Sc 3d lies far down, among the s bands, which pull its lower mark down to −9.0 eV, and can pull its centre too, which comes out at −3.25 eV, so neither is given as a value.", "Part of Zr 4d lies far down, among the s bands, which pull its lower mark down to −9.6 eV, and can pull its centre too, which comes out at −3.85 eV, so neither is given as a value.", "Within 1.5 eV of the Fermi level the density of states, per eV and atom and averaged over about 0.1 eV, is highest (0.44) at +0.65 eV. It stays above half of that from −0.13 to +0.97 eV. Within 1.5 eV of the Fermi level it is lowest (0.039) at −1.05 eV."]}, "run_times": {"this_property": ["Our DFT code, r²SCAN single point with density of states (8 atoms, 432 k-points, 2,904-point k-mesh for the density of states): 19 s on 16 vCPUs (AMD EPYC)."]}}